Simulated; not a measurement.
{"series": "Knocking atoms off bare Mo(110), then modified (added S: 1 in the cell, or 1.2 per nm²), along the normal", "what_changes": "the kicked atoms", "about": "These values are gathered from the members' own records, and the series may have further members that aren't given here. A pair of members is compared in the methods that have both. The methods disagree on it if two put it in opposite orders, each by more than any stated margin, and it's otherwise too close to tell if one is within that margin. Signs are counted likewise. A percentage is null where the mean size is within the margin. Agreement between methods doesn't show that they're right.", "quantities": [{"quantity": "the least kick that takes it off, in eV", "methods_and_checks": ["Molecular dynamics in r²SCAN in VASP, on few k-points, with each threshold found to within 3%. Where surfaces are compared, each has one site, chosen for its few bonds to the host, and beside a foreign atom if any is. It needn't be the easiest site. A group's atoms all get the same velocity, and the threshold for a recoil of just one of them could be quite different. A sample was searched again in other functionals. Three thresholds in r²SCAN were checked against electron-beam damage. A threshold's largest part is the energy to free an atom, which was checked by 24 elements' cohesive energies, without zero-point or spin–orbit terms. In r²SCAN those are a mean of 0.36 eV (6%) off, and the differences between elements 0.51 eV (25%), of which 94% have the right sign. The three thresholds meet the marks that were set beforehand, but those differences miss theirs, of 20%, so a comparison between elemental solids is rough."], "members": [{"member": "Mo from atom 32, with 11 bonds to Mo and S", "note": "It probably has to squeeze past another atom. Its own record lists doubts.", "r²SCAN": 7.55}, {"member": "MoS from atom 32, with 13 bonds to Mo", "note": "Mo leaves.", "r²SCAN": 10.6}, {"member": "S from atom 60, with 4 bonds to Mo", "r²SCAN": 6.58}]}, {"quantity": "the frozen removal energy, in eV", "methods_and_checks": ["In VASP, on few k-points. The energy to take the kicked atoms far away with every atom frozen, theirs and the slab's, as single points on the r²SCAN structure. The slab and the free atoms are each neutral, and each the lowest that a few starting spins led to. The other methods start from r²SCAN's electronic states, and only rVV10 has long-range dispersion. Nothing relaxes, so it's more than a desorption energy. It can't be measured."], "members": [{"member": "Mo from atom 32, with 11 bonds to Mo and S", "note": "Its own record lists doubts.", "r²SCAN": 7.32, "r²SCAN+rVV10": 7.72, "PBEsol": 8.95, "RPBE": 7.05}, {"member": "MoS from atom 32, with 13 bonds to Mo", "r²SCAN": 11.34, "r²SCAN+rVV10": 11.89, "PBEsol": 12.96, "RPBE": 10.4}, {"member": "S from atom 60, with 4 bonds to Mo", "r²SCAN": 6.33, "r²SCAN+rVV10": 6.52, "PBEsol": 6.77, "RPBE": 5.76}], "agreement": {"margin": 0.1, "all methods": {"on_each_member's_sign": {"agree": 3, "disagree": 0}, "on_each_pair's_order": {"agree": 3, "disagree": 0}}, "r²SCAN+rVV10 against r²SCAN": {"on_each_member's_sign": {"agree": 3, "disagree": 0}, "on_each_pair's_order": {"agree": 3, "disagree": 0}, "mean_difference": 0.38, "mean_absolute_difference_as_percent_of_the_mean_size": 4.6, "mean_absolute_difference_in_changes_between_members_as_percent_of_their_mean_size": 7.2}, "PBEsol against r²SCAN": {"on_each_member's_sign": {"agree": 3, "disagree": 0}, "on_each_pair's_order": {"agree": 3, "disagree": 0}, "mean_difference": 1.23, "mean_absolute_difference_as_percent_of_the_mean_size": 14.8, "mean_absolute_difference_in_changes_between_members_as_percent_of_their_mean_size": 23.8}, "RPBE against r²SCAN": {"on_each_member's_sign": {"agree": 3, "disagree": 0}, "on_each_pair's_order": {"agree": 3, "disagree": 0}, "mean_difference": -0.593, "mean_absolute_difference_as_percent_of_the_mean_size": 7.1, "mean_absolute_difference_in_changes_between_members_as_percent_of_their_mean_size": 13.4}}}]}